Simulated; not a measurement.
{"formula": "Li2Cu2TeO6", "space_group": "C2/m", "property": "infrared spectrum", "method": {"name": "r²SCAN, from the harmonic vibrations at Γ and the Born charges, with those charges from Berry phases, and with the electronic permittivity in HSE06", "program": "dft", "known_error": "In our tests of r²SCAN on 200 measured infrared and Raman lines of 41 crystals, half of the frequencies were within 1.6% and nine in ten within 7%, soft ones worst, but no intensity was compared with a measurement; none of those tests was on a magnet."}, "notes": ["In our tests HSE06's electronic permittivity was 5% below the measured one in MnO, and 7 to 25% below PBEsol+U's in four oxides.", "By symmetry, the optical modes are 7Ag + 8Bg, seen in Raman spectra alone; and 6Au + 9Bu, seen in infrared spectra alone.", "Only a few kinds of bond are examined in naming a mode's motion, so it may also stretch others.", "The magnetic order has less symmetry than the atoms, and the modes are averaged over its domains, so any splitting that it causes is left out.", "The lines are at their harmonic, transverse frequencies. Stability away from Γ wasn't calculated. Intensities are areas, averaged over directions and for a mole of the formula as it's written. A relative one has the largest as 100, and is null where symmetry forbids the line. Brackets give the direction of the field that is absorbed. Only the main shares of the kinetic energy are given.", "The values leave out spin–orbit coupling.", "The remaining notes are on the crystal's structure and ground state.", "r²SCAN can choose the wrong magnetic order, or give one to a crystal that really has none."], "caution": "The crystal's structure or ground state is in some doubt; see the notes after the results.", "structure": {"cell": {"a": 5.685, "b": 8.59, "c": 5.356, "beta": 115.76}, "sites": [["Li", "4g", 0, 0.1999, 0], ["Cu", "4h", 0, 0.3366, 0.5], ["Te", "2c", 0, 0, 0.5], ["O", "4i", 0.2374, 0, 0.3202], ["O", "8j", 0.1936, 0.1662, 0.7444]], "relaxed_in": "r²SCAN", "starting_structure": "a calculated one from the Materials Project"}, "values": {"infrared_active_lines": 15, "strongest_line_cm-1": 440, "its_intensity_km_per_mol": 1667, "total_intensity_km_per_mol": 6024, "highest_polar_longitudinal_frequency_cm-1": 731, "lines": [{"frequency_cm-1": 104, "symmetry": "Bg", "relative_intensity": null, "raman_active": true, "kinetic_energy": "Cu 95%"}, {"frequency_cm-1": 123, "symmetry": "Bu (⊥ b)", "relative_intensity": 10, "raman_active": false, "kinetic_energy": "Cu 58%, Te 24%, O 16%"}, {"frequency_cm-1": 146, "symmetry": "Bg", "relative_intensity": null, "raman_active": true, "kinetic_energy": "Cu 69%, O 27%"}, {"frequency_cm-1": 201, "symmetry": "Au (∥ b)", "relative_intensity": 17, "raman_active": false, "kinetic_energy": "Li 84%"}, {"frequency_cm-1": 206, "symmetry": "Ag", "relative_intensity": null, "raman_active": true, "kinetic_energy": "O 55%, Li 42%"}, {"frequency_cm-1": 229, "symmetry": "Bu (⊥ b)", "relative_intensity": 15, "raman_active": false, "kinetic_energy": "Cu 48%, Te 29%, O 21%"}, {"frequency_cm-1": 240, "symmetry": "Ag", "relative_intensity": null, "raman_active": true, "kinetic_energy": "Li 46%, Cu 28%, O 26%"}, {"frequency_cm-1": 259, "symmetry": "Bu (⊥ b)", "relative_intensity": 7, "raman_active": false, "kinetic_energy": "Li 78%, Te 18%"}, {"frequency_cm-1": 263, "symmetry": "Bg", "relative_intensity": null, "raman_active": true, "kinetic_energy": "O 89%"}, {"frequency_cm-1": 290, "symmetry": "Au (∥ b)", "relative_intensity": 2, "raman_active": false, "kinetic_energy": "O 86%"}, {"frequency_cm-1": 296, "symmetry": "Ag", "relative_intensity": null, "raman_active": true, "kinetic_energy": "Cu 56%, O 37%"}, {"frequency_cm-1": 309, "symmetry": "Bu (⊥ b)", "relative_intensity": 50, "raman_active": false, "kinetic_energy": "O 69%, Te 23%"}, {"frequency_cm-1": 338, "symmetry": "Au (∥ b)", "relative_intensity": 5, "raman_active": false, "kinetic_energy": "Te 37%, Cu 35%, O 18%"}, {"frequency_cm-1": 342, "symmetry": "Bu (⊥ b)", "relative_intensity": 41, "raman_active": false, "kinetic_energy": "Li 57%, O 35%"}, {"frequency_cm-1": 347, "symmetry": "Bg", "relative_intensity": null, "raman_active": true, "kinetic_energy": "Li 82%, O 18%"}, {"frequency_cm-1": 368, "symmetry": "Bg", "relative_intensity": null, "raman_active": true, "kinetic_energy": "Li 93%"}, {"frequency_cm-1": 392, "symmetry": "Bg", "relative_intensity": null, "raman_active": true, "kinetic_energy": "O 66%, Cu 20%", "motion": "stretches Cu–O"}, {"frequency_cm-1": 410, "symmetry": "Bu (⊥ b)", "relative_intensity": 29, "raman_active": false, "kinetic_energy": "O 64%, Li 32%"}, {"frequency_cm-1": 440, "symmetry": "Au (∥ b)", "relative_intensity": 100, "raman_active": false, "kinetic_energy": "O 76%", "motion": "stretches Cu–O"}, {"frequency_cm-1": 470, "symmetry": "Ag", "relative_intensity": null, "raman_active": true, "kinetic_energy": "O 90%"}, {"frequency_cm-1": 492, "symmetry": "Bg", "relative_intensity": null, "raman_active": true, "kinetic_energy": "O 92%", "motion": "stretches Cu–O"}, {"frequency_cm-1": 498, "symmetry": "Au (∥ b)", "relative_intensity": 3, "raman_active": false, "kinetic_energy": "O 98%", "motion": "stretches Cu–O"}, {"frequency_cm-1": 507, "symmetry": "Bu (⊥ b)", "relative_intensity": 2, "raman_active": false, "kinetic_energy": "O 62%, Cu 15%", "motion": "stretches Cu–O"}, {"frequency_cm-1": 512, "symmetry": "Ag", "relative_intensity": null, "raman_active": true, "kinetic_energy": "O 93%", "motion": "stretches Cu–O"}, {"frequency_cm-1": 551, "symmetry": "Bu (⊥ b)", "relative_intensity": 38, "raman_active": false, "kinetic_energy": "O 91%", "motion": "stretches Te–O"}, {"frequency_cm-1": 575, "symmetry": "Ag", "relative_intensity": null, "raman_active": true, "kinetic_energy": "O 100%", "motion": "stretches Te–O and Cu–O"}, {"frequency_cm-1": 612, "symmetry": "Bu (⊥ b)", "relative_intensity": 21, "raman_active": false, "kinetic_energy": "O 85%", "motion": "stretches Te–O"}, {"frequency_cm-1": 617, "symmetry": "Bg", "relative_intensity": null, "raman_active": true, "kinetic_energy": "O 99%", "motion": "stretches Te–O"}, {"frequency_cm-1": 670, "symmetry": "Au (∥ b)", "relative_intensity": 21, "raman_active": false, "kinetic_energy": "O 92%", "motion": "stretches Te–O"}, {"frequency_cm-1": 686, "symmetry": "Ag", "relative_intensity": null, "raman_active": true, "kinetic_energy": "O 100%", "motion": "stretches Te–O"}]}, "ground_state": {"method": "r²SCAN", "program": "dft", "energy_above_hull_meV_per_atom": 16, "magnetic_order": "antiferromagnetic"}, "notes_on_the_results": {"notes": ["The Born charges, as means over directions and each element's atoms, are 1.22 for Li, 1.80 for Cu, 4.75 for Te and −1.80 for O. A line's dipole needn't follow from the mean Born charges, since their principal values run from 1.04 to 1.57 for Li, from 0.93 to 2.51 for Cu, from 2.67 to 5.81 for Te and from −2.46 to −1.05 for O.", "The remaining notes are on the crystal's structure and ground state.", "Without a U, the gap in r²SCAN of a compound with moments on an open d shell can be several times too narrow."]}, "run_times": {"this_property": ["r²SCAN finite-difference Γ-point phonons with their ground state (22 atoms, 80 k-points, spin-polarised): 15 min on 16 vCPUs (Intel Xeon).", "r²SCAN single point with Berry-phase polarisation, 34 runs (22 atoms, 144 k-points, spin-polarised): 23 to 67 s each on 16 vCPUs, summing to 25 min.", "HSE06 single point (22 atoms, 24 k-points, spin-polarised): 50 s on 16 vCPUs (Intel Xeon).", "HSE06 DFPT permittivity and Born charges with their ground state (22 atoms, 24 k-points, further k-points of its own for the field's response, spin-polarised): 5.6 min on 32 vCPUs (Intel Xeon).", "Together these used 14 vCPU-hours."]}}